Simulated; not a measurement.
{"formula": "V2GeC", "space_group": "P6_3/mmc", "property": "the elastic constants, and the bulk, shear and Young's moduli", "method": {"name": "small strains, starting from the crystal as relaxed in r²SCAN+D4", "program": "our DFT code", "run_in": "r²SCAN+D4", "as_run": ["Our DFT code strained the relaxed crystal, in r²SCAN+D4."], "in_general": "The cell is strained slightly along each independent direction, its atoms are relaxed, and the elastic constants are read from the stresses, in the ground state's own method and magnetic order. The moduli are Hill's means for a dense polycrystal at 0 K. They say how a perfect crystal gives at first, and nothing of when it yields or breaks. Our DFT code, VASP or ABINIT gives the forces and stresses, and our own scripts fit the constants to them. Outside our DFT code they also relax the atoms, and they correct VASP's stress for its cutoff."}, "notes": ["Our DFT code strained the relaxed crystal, in r²SCAN+D4."], "structure": {"cell": {"a": 2.992, "c": 12.004}, "sites": [["V", "4f", "1/3", "2/3", 0.589], ["Ge", "2c", "1/3", "2/3", 0.25], ["C", "2a", 0, 0, 0]], "relaxed_in": "r²SCAN+D4", "starting_structure": "a calculated one from the Materials Project"}, "values": {"bulk_modulus_in_GPa": 201, "shear_modulus_in_GPa": 111, "Young's_modulus_in_GPa": 281}, "notes_on_the_results": {"notes": ["Elastic constants in GPa (atoms relaxed under strains of about 2%, x along a and y in the plane of a and b): C₁₁ = 308, C₁₂ = 136, C₁₃ = 153, C₃₃ = 312, C₄₄ = 169.", "A polycrystal, by Hill's mean: bulk modulus 201 GPa, shear modulus 111 GPa, Young's modulus 281 GPa, Poisson's ratio 0.27.", "A scan of these strained cells with the program dftd4 found no sharp step in D4."]}, "run_times": {"this_calculation": ["Our DFT code, r²SCAN+D4 relaxation in a fixed cell for the elastic constants, 5 runs (8 atoms, 3,174 k-points): from 18 s (3 steps) to 71 s (5 steps) on 16 vCPUs, summing to 3.4 min.", "dftd4, D4 dispersion coefficients under strain (8 atoms): 1 s on 4 vCPUs (Intel Xeon).", "Together these used 54 vCPU-minutes."]}}